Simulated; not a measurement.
{"film": "amorphous La₂Si₂O₇", "guest": "Re", "method": "Plane-wave PAW DFT in our DFT code, at Γ, in fixed periodic cells with one added atom of the guest. Many starts were proposed by a learned potential, and r²SCAN found every structure here, with a cutoff of 330 eV, coarse grids and a held total spin. Energies are single points at those structures, with a free spin and the program's search for lower electronic states, in r²SCAN, r²SCAN+rVV10 and PBEsol at 570 eV, and in HSE06 and DD-PBE0 at 510 eV. (The cutoffs are smooth, and the program's warnings quote their upper ends, 10% higher.) Another method may prefer another site, spin or path than r²SCAN's. DD-PBE0 is PBE0 with 1/ε∞ of exact exchange, here 0.31. A full shell with a wide gap was tested for a magnetic state only in r²SCAN. There is no spin–orbit coupling, and no thermal or zero-point term. A cell's highest filled and lowest empty Kohn–Sham levels are given where they lie at the guest, shifted for its images, which can put them outside the gap.", "cells": "The film is modelled by 6 periodic cells, with no surface, which were chosen from 8 for a low energy, a wide gap and few dangling bonds. First the learned potential PET-MAD-S 1.6 quenched them from the melt at a median rate of about 70 K/ps, with springs to keep hot anions from pairing. r²SCAN, in an earlier build of our DFT code, then aged each by keeping whichever of over 100 local disturbances lowered it, and r²SCAN+rVV10 relaxed it to zero stress. This record uses 2 of them.", "check_against_measurements": "We found no measured energy of solution or charge level to check these against. Ten ions' bonds in silica, two silicate glasses and As₂Se₃ were a mean of 3.7% from those in X-ray absorption, and mostly too long, which missed our mark of 3%. The measured ions have compensating charges nearby, which these lack, and six are in a glass of another composition.", "known_errors": "Cells scatter by a median 0.14 eV, and in 10 trials another seed's first search moved the stablest energy by a mean of 0.15 eV (each about 6% of a typical one), and at worst by 0.65 eV. In cells four times as large, 9 energies at charge +1 moved by a mean of 0.02 eV (about 1%), 16 at +2 by 0.10 eV (2%), and 10 at higher charges by 0.25 eV (5%), and at worst by 0.53 eV. About a tenth of charged sites have a potential that is centred away from the guest, and can be further off. VASP's r²SCAN, at the same structures, differed from 21 energies of solution by a mean of 0.04 eV (1.5%). A search twice as hard found a site over 0.1 eV lower for 16 of 81 charges, and ended that much higher for 3. Real films have rarer and deeper sites, and other defects, than a few small cells do, and their density may differ.", "film_alone": {"atoms_in_a_cell": {"La": 20, "O": 70, "Si": 20}, "density_g_per_cm3": 4.71, "r²SCAN_permittivity_at_Γ_as_a_median_of_three_cells": {"static": 13.55, "optical": 3.24}, "gap_at_Γ_eV": {"r²SCAN": 4.78, "r²SCAN+rVV10": 4.72, "PBEsol": 4.19, "HSE06": 6.01, "DD-PBE0": 7.32}}, "definitions": "An energy of solution is that of moving one atom from its own crystal (hcp Re, relaxed in each semilocal method on a dense mesh), or from the vacuum, to the lowest site found in a cell. Any electrons go to or from the middle of that method's gap. A real contact sets another Fermi level, and each eV higher adds the charge × 1 eV, so a negative energy needn't mean that the metal dissolves. A charge is the whole cell's, and needn't be the guest's oxidation state. Its images are corrected by Kumagai and Oba's scheme. Charges from 0 to +5 were tried. A learned potential relaxed over 100 starts in a cell, in its voids and its bonds, and at each charge r²SCAN relaxed the lowest few and some others. In cell 1 r²SCAN also started from low sites found there for Ga, Mg and Ru. In cell 2 r²SCAN also started from low sites found there for Fe and Mo. The guest replaces no atom, so a slow reaction with the film could end lower. A charge has values only if r²SCAN leaves no loose electron, hole or spin in the film in at least half of the cells, though the film's own bonds may take up or give a pair of electrons. A level under 0 or over the gap lies in a band. Two of the film's atoms count as bonded up to 0.33 Å over their covalent radii's sum, unless both are Si, Ge, B or P and they share two or more N, O or C neighbours. A bond is listed as broken or made only if their distance also changes by over 0.5 Å, and a metal's contacts with metals, Si or Ge aren't listed.", "stablest_charge_at_mid-gap": {"r²SCAN": "+3", "r²SCAN+rVV10": "+3", "PBEsol": "+3", "HSE06": "+3"}, "references'_moments_μB": {"the_free_atom": 5.0}, "mean_charge_levels_over_the_valence_edge_eV": {"r²SCAN": {"+5/+4": 1.05, "+4/+3": 2.3, "+3/+2": 2.83, "+2/0": 3.65}, "r²SCAN+rVV10": {"+5/+4": 1.04, "+4/+3": 2.29, "+3/+2": 2.82, "+2/0": 3.62}, "PBEsol": {"+5/+4": 0.98, "+4/+3": 1.96, "+3/+2": 2.83, "+2/0": 3.13}, "HSE06": {"+5/+4": 1.74, "+4/+3": 3.0, "+3/+2": 3.6, "+2/0": 4.55}, "DD-PBE0": {"+5/+4": 2.41, "+4/+3": 3.73, "+3/+2": 4.3, "+2/0": 5.39}}, "methods_agree_on": {"the_stablest_charge": false, "the_sign_from_its_crystal": true, "the_sign_from_the_free_atom": true}, "by_charge": {"0": {"mean_from_its_crystal_eV": {"r²SCAN": 5.04, "r²SCAN+rVV10": 4.93, "PBEsol": 5.19}, "mean_from_the_free_atom_eV": {"r²SCAN": -2.46, "r²SCAN+rVV10": -3.03, "PBEsol": -3.59, "HSE06": -1.51, "DD-PBE0": -1.33}, "r²SCAN_lowest_sites": {"cell 1": {"film's_bonds_changed": {"broken": {"La–O": 13, "Si–O": 1}, "made": {"La–O": 14}}, "guest's_Bader_charge_e": 0.51, "cell's_moment_μB": 1.0, "guest's_Hirshfeld_moment_μB": 0.74, "highest_filled_level": {"over_the_film's_valence_edge_eV": 3.19, "share_on_the_guest": 0.59}, "lowest_empty_level": {"over_the_film's_valence_edge_eV": 4.19, "share_on_the_guest": 0.51}}, "cell 2": {"from_its_crystal_eV": 5.05, "film's_bonds_changed": {"broken": {"La–O": 1}}, "neighbours_Å": "O 1.84, O 2.13, O 2.25", "guest's_Bader_charge_e": 0.27, "cell's_moment_μB": 1.0, "guest's_Hirshfeld_moment_μB": 0.82, "highest_filled_level": {"over_the_film's_valence_edge_eV": 3.07, "share_on_the_guest": 0.63}, "lowest_empty_level": {"over_the_film's_valence_edge_eV": 4.34, "share_on_the_guest": 0.47}}}}, "+4": {"mean_from_its_crystal_eV": {"r²SCAN": 2.19, "r²SCAN+rVV10": 2.02}, "mean_from_the_free_atom_eV": {"r²SCAN": -5.31, "r²SCAN+rVV10": -5.94, "PBEsol": -6.26, "HSE06": -5.19, "DD-PBE0": -5.51}, "r²SCAN_lowest_sites": {"cell 1": {"charge_correction_in_that_eV": 1.67, "film's_bonds_changed": {"broken": {"La–O": 26}, "made": {"La–O": 26}}, "neighbours_Å": "O 1.94, O 2.02, O 2.02, O 2.04, O 2.12, O 2.12", "guest's_Bader_charge_e": 2.25, "cell's_moment_μB": 3.0, "guest's_Hirshfeld_moment_μB": 2.16, "highest_filled_level": {"over_the_film's_valence_edge_eV": 0.72, "share_on_the_guest": 0.54}, "lowest_empty_level": {"over_the_film's_valence_edge_eV": 2.67, "share_on_the_guest": 0.62}}, "cell 2": {"from_its_crystal_eV": 1.66, "charge_correction_in_that_eV": 1.49, "film's_bonds_changed": {"broken": {"La–O": 28, "Si–O": 3}, "made": {"La–O": 26, "Si–O": 3}}, "neighbours_Å": "O 1.77, O 1.82, O 1.92, O 2.18", "guest's_Bader_charge_e": 1.97, "cell's_moment_μB": 1.0, "guest's_Hirshfeld_moment_μB": 0.84, "highest_filled_level": {"over_the_film's_valence_edge_eV": 0.44, "share_on_the_guest": 0.63}, "lowest_empty_level": {"over_the_film's_valence_edge_eV": 2.17, "share_on_the_guest": 0.69}}}}}, "doubts": ["The cells are too small for a higher charge, which may be stabler.", "Some of these results are doubtful; see the notes after them."], "notes_on_the_results": {"doubts": ["At charge +1 in cell 2, the film ends 0.33 eV lower in r²SCAN once the guest is taken out again, and that gain isn't counted.", "At charge +2 in cell 1, the film ends 0.11 eV lower in r²SCAN once the guest is taken out again, and that gain isn't counted.", "At charge +2 in cell 2, the film ends 0.33 eV lower in r²SCAN once the guest is taken out again, and that gain isn't counted.", "At charge +3 in cell 1, the film ends 0.11 eV lower in r²SCAN once the guest is taken out again, and that gain isn't counted.", "At charge +3 in cell 2, the film ends 0.33 eV lower in r²SCAN once the guest is taken out again, and that gain isn't counted.", "At charge +4 in cell 1, the film ends 0.11 eV lower in r²SCAN once the guest is taken out again, and that gain isn't counted.", "At charge +4 in cell 2, the film ends 0.33 eV lower in r²SCAN once the guest is taken out again, and that gain isn't counted.", "At charge +5 in cell 1, the film ends 0.11 eV lower in r²SCAN once the guest is taken out again, and that gain isn't counted.", "At charge +5 in cell 2, the film is close to its structure at another charge, which ends 0.33 eV lower in r²SCAN once the guest is taken out, and that gain isn't counted here either."]}, "run_times": ["the guest's starting places, by geometry alone, 2 runs: 12 to 13 s each on 4 vCPUs (AMD EPYC 9755).", "relaxations with a learned potential, and not DFT, 24 runs (111 atoms): 5 to 35 s each on one shared H100.", "relaxations at each charge, in r²SCAN at the searches' cutoff, in our DFT code, 2 runs (111 atoms): 456 to 496 s each on one H100.", "relaxations at each charge, in r²SCAN at the searches' cutoff, in our DFT code, 16 runs (111 atoms): 1,239 to 9,014 s each on 4 vCPUs (AMD EPYC 9755).", "relaxations of the film with the guest taken out, in r²SCAN at the searches' cutoff, in our DFT code, 10 runs (110 atoms): 291 to 1,719 s each on 4 vCPUs (AMD EPYC 9755).", "single points in r²SCAN, with the search for lower states, in our DFT code, 10 runs (110 atoms): 67 to 695 s each on 8 vCPUs (AMD EPYC 9755).", "single points in r²SCAN, then r²SCAN+rVV10, then PBEsol, with the search for lower states, in our DFT code, 14 runs (110 to 111 atoms): 94 to 1,180 s each on 8 vCPUs (AMD EPYC, AMD EPYC 9755, Intel Xeon).", "single points in HSE06, then DD-PBE0, with the search for lower states, in our DFT code, 2 runs (110 atoms): 14 to 22 s each on one H200.", "single points in HSE06, then DD-PBE0, with the search for lower states, in our DFT code, 12 runs (111 atoms): 33 to 65 s each on one H100.", "the free atom in r²SCAN, in our DFT code (1 atoms): 25 s on 8 vCPUs (AMD EPYC).", "the free atom in r²SCAN+rVV10, in our DFT code (1 atoms): 38 s on 8 vCPUs (AMD EPYC).", "the free atom in PBEsol, in our DFT code (1 atoms): 18 s on 8 vCPUs (AMD EPYC).", "the free atom in HSE06, in our DFT code (1 atoms): 29 s on 8 vCPUs (AMD EPYC).", "the free atom in DD-PBE0, in our DFT code (1 atoms): 38 s on 8 vCPUs (AMD EPYC 9755).", "the guest's own crystal, relaxed in r²SCAN, in our DFT code (2 atoms): 18 s on 8 vCPUs (AMD EPYC).", "the guest's own crystal, relaxed in r²SCAN+rVV10, in our DFT code (2 atoms): 19 s on 8 vCPUs (AMD EPYC).", "the guest's own crystal, relaxed in PBEsol, in our DFT code (2 atoms): 13 s on 8 vCPUs (AMD EPYC)."]}